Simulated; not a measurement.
{"formula": "NbZnAl", "space_group": "Imma", "property": "surface energy and work function", "of": {"face": "(1 1 0)", "terminations": ["ZnAl, with Nb at 0.89 Å beneath it as cut", "Nb, with ZnAl at 0.89 Å beneath it as cut"]}, "method": {"name": "r²SCAN on a slab", "program": "dft", "known_error": "In our r²SCAN tests, work functions were 0.2 eV too low on average and up to 0.7 (37 faces of 16 crystals), and five elements' mean surface energies within 21% of measurement; compounds' are untested."}, "notes": ["The surface stress is rough: in our test on one face of a metal, it went from 0.8 to 1.9 N/m with the mesh and the thickness.", "The cut breaks 19.7 Nb–Al (2.94 to 2.95 Å), 19.7 Nb–Zn (2.97 to 2.98 Å), 7.9 Nb–Nb (3.03 to 3.15 Å), 7.9 Zn–Al (2.52 Å), 3.9 Al–Al (2.57 Å) and 3.9 Zn–Zn (2.49 Å) bonds per nm², for the two new faces together.", "The slab's two sides differ, so its energy and stress are their means, and any pair of numbers is in the order of the terminations.", "The slab is bare and stoichiometric. A learned potential (PET-OMat) chose its cut and starting positions, from which r²SCAN relaxed it, with its middle held. A reconstruction may have been missed, and no other thickness was tried."], "structure": {"cell": {"a": 4.983, "b": 5.131, "c": 7.115}, "sites": [["Nb", "4e", 0, 0.25, 0.6286], ["Zn", "4c", 0.25, 0.25, 0.25], ["Al", "4a", 0, 0, 0]], "relaxed_in": "r²SCAN", "starting_structure": "a calculated one from the Alexandria database", "slab": {"atoms": 24, "thickness_A": 14.3, "surface_cell": {"a": 5.04, "b": 5.04, "gamma": 89.7}}}, "values": {"mean_surface_energy_J_per_m2": 2.43, "work_function_eV": [4.67, 3.54], "mean_tensile_surface_stress_averaged_over_directions_N_per_m": 2.5, "outer_atoms_move_out_from_slab_middle_A": [{"Zn": 0.04, "Al": 0.09}, {"Nb": -0.27}]}, "ground_state": {"method": "r²SCAN", "program": "dft", "energy_above_hull_meV_per_atom": 0, "magnetic_order": "none"}, "notes_on_the_results": {"notes": ["Another cut of this face gives 2.25 J/m²."]}, "run_times": {"this_property": ["The learned potential PET-OMat, first guess at the structure, which DFT may not use (6 atoms): 18 s on 4 vCPUs (AMD EPYC).", "The learned potential PET-OMat, screening and relaxations of candidate slabs, 3 runs (at most 112 atoms): from 33 s (1 face) to 3.0 min (12 faces) on 16 vCPUs, summing to 4.3 min.", "r²SCAN relaxation in a fixed cell, 4 runs (cell with vacuum): from 17 s (24 atoms, 64 k-points, 5 steps) to 58 s (48 atoms, 36 k-points, 6 steps) on 16 vCPUs (AMD EPYC), summing to 2.6 min.", "r²SCAN single point, 6 runs: from 8 s (6 atoms, 2,299 k-points) to 54 s (48 atoms, 64 k-points, cell with vacuum) on 16 vCPUs, summing to 3.4 min.", "r²SCAN single point, 2 runs (6 atoms, 1,936 k-points): 57 s to 1.7 min each on 4 vCPUs (Intel Xeon).", "Together these used 3.0 vCPU-hours.", "These runs were for 4 cuts of its faces together."]}}